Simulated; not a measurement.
{"formula": "Sr3Co2O7", "space_group": "I4/mmm", "property": "plasma frequency and Fermi velocity", "method": {"name": "r²SCAN+U (U = 2.3 eV on Co)", "program": "The DFT code and BoltzTraP2 26.3.1", "known_error": "In our tests on 28 metals, its plasma frequencies missed the measured ones by 13% in the median and were mostly too high, most of all in the magnets Fe and FeSn, at 1.7 and 2.6 times the measured."}, "notes": ["BoltzTraP2 interpolated the bands from 335 irreducible k-points. The sums over the Fermi surface are at 300 K, without spin–orbit coupling. The plasma frequency is Drude's, unscreened. All electrons are taken to have one mean free path λ, which isn't calculated. Correlations that make electrons heavier are left out.", "These figures depend on the U, and this method can leave a real Mott insulator metallic.", "These are the figures of the magnetic order that is given, and can change much with that order.", "The remaining notes are on the crystal's structure and ground state.", "r²SCAN+U can choose the wrong magnetic order, or give one to a crystal that really has none."], "caution": "The crystal's structure or ground state is in some doubt; see the notes after the results.", "values": {"plasma_frequency_eV": 2.33, "rms_fermi_velocity_1e5_m_per_s": 5.87, "resistivity_times_mean_free_path_1e-16_ohm_m2": 56.4, "lowest_plasma_frequency_eV": 0.56, "highest_plasma_frequency_eV": 2.83, "resistivity_times_mean_free_path_along_best_axis_1e-16_ohm_m2": 38.8, "resistivity_times_mean_free_path_along_worst_axis_1e-16_ohm_m2": 591, "spin_polarisation_of_current_percent": 100}, "structure": {"cell": {"a": 3.883, "c": 19.667}, "sites": [["Sr", "2a", 0, 0, 0], ["Sr", "4e", 0, 0, 0.18], ["Co", "4e", 0, 0, 0.4031], ["O", "2b", 0, 0, 0.5], ["O", "4e", 0, 0, 0.3081], ["O", "8g", 0, 0.5, 0.0947]], "relaxed_in": "r²SCAN+U (U = 2.3 eV on Co)", "starting_structure": "a calculated one from the Alexandria database"}, "ground_state": {"method": "r²SCAN+U", "program": "dft", "energy_above_hull_meV_per_atom": 45, "magnetic_order": "ferromagnetic", "kind_of_order_is_decided_in_this_method": false}, "notes_on_the_results": {"notes": ["The plasma frequency is 2.83 eV in the ab plane and 0.56 along c, with a root mean square of 2.33.", "The resistivity times λ is 38.8 × 10⁻¹⁶ Ω m² in the ab plane and 591 along c, with a harmonic mean of 56.4.", "The mean plasma frequency is 2.33 eV for the majority spin and 0.01 eV for the minority spin, which add in squares. In these sums the two spins have 0.07 and 0.00 states per eV and atom. With one relaxation time, the current's spin polarisation is 100%, in favour of the majority spin.", "The remaining notes are on the crystal's structure and ground state.", "Another structure of this formula, one built by analogy in space group Ccce, lies 14 meV per atom below the crystal.", "The magnetic order is undecided, since the lowest states are too close to rank with confidence.", "The Co ions lie on a symmetry axis and, by a rough count from the net moment, may have their d level partly filled, and no run started from a Jahn–Teller distortion that alternates from ion to ion. So r²SCAN+U could have missed a gap that needs such a distortion, or an order of the orbitals or charges.", "The crystal comes out as a metal with its U, which suits insulators: a U favours moments, and an order of charges or orbitals that would open a gap can be missed."]}, "run_times": {"this_property": ["r²SCAN+U single point with band energies, 5 runs (12 atoms, 784 k-points, spin-polarised): from 15 s (bands at 65 k-points) to 36 s (bands at 320 k-points) on 16 vCPUs (AMD EPYC), summing to 2.3 min.", "BoltzTraP2, band interpolation and Boltzmann transport, 3 runs (12 atoms, 12 bands): from 11 s (65 irreducible k-points) to 14 s (335 irreducible k-points) on 4 vCPUs (AMD EPYC), summing to 37 s.", "Together these used 39 vCPU-minutes."]}}